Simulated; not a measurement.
{"material": "amorphous C₆₆Si₃₄ at 2.555 g/cm³", "family": "covalent amorphous films", "design": {"base": "C", "second": "Si", "second_percent": 34, "third": null, "third_percent": 0, "fourth": null, "fourth_percent": 0, "packing": 93}, "nominal_atomic_percent": {"C": 66.0, "Si": 34.0}, "method": "One cell of this glass, which learned potentials quenched from the melt and DFT then relaxed. One cell's values scatter about the glass's. Springs hindered gas molecules from forming while it was hot, and where there is Si they also hinder any O from bonding to C or H. The density is an input. So fast a quench leaves far more dangling bonds than a real film has, and the composition may really crystallise or unmix. VASP then calculated the cells in r²SCAN+rVV10 at one k-point, without spin. A cell counts as relaxed if no force is over 0.15 eV/Å. A learned potential proposes how the ions follow a strain or a field, and directions in which it slides are pinned. That can leave one cell's modulus a fifth too high. The moduli are Voigt's averages, an upper bound. Neighbours are counted within 0.4 Å of the sum of their covalent radii but not across four-membered rings, and their means are over the atoms other than hydrogen. The mean bond length averages each kind of bond's median, and leaves out bonds to hydrogen. The formation energy is from the elements' crystals and molecules, whose runs had their own cutoff and k-meshes, with no correction. The electrons' responses are plain r²SCAN's. The spectrum is of independent electrons on a finer mesh, with the empty bands raised by HSE06's shift. The index is at 633 nm, from ε∞ in a finite field, with that spectrum's dispersion. A defect's absorption can pull a cell's index below √ε∞.", "check_against_measurements": {"summary": "Against measurements on deposited films, at their measured densities, this method's mean error, and its root-mean-square error in a change, were: Young's modulus 15% high and 31% (9 cases, and 4 with no value); index 31% high and 76% (10 cases, and 7 with no value); dielectric constant κ 4% low and 23% (13 cases, and 1 with no value). Over amorphous materials of all sorts, they were 1% high and 2% for 50 bond lengths, and 1% high and 13% for 53 coordination numbers. The index did no better than predicting no change. No formation energy or thermal conductivity was compared.", "properties": {"Young's modulus": {"bar": "missed, with an error in a change of 31%, against a bar of 22% and 143% for predicting no change", "least_change_taken_as_resolved": "37%"}, "dielectric constant κ": {"bar": "missed, with an error in a change of 23%, against a bar of 15% and 40% for predicting no change", "least_change_taken_as_resolved": "27%"}, "mean bond length": {"bar": "missed, with an error in a change of 2.7% among films, against a bar of 2% and 22% for predicting no change", "least_change_taken_as_resolved": "4%"}, "mean coordination number": {"bar": "missed, with an error in a change of 13% (15% among films), against a bar of 10% and 69% for predicting no change", "least_change_taken_as_resolved": "17%"}}, "failed": {"refractive index": "an error in a change of 76%, against a bar of 3.5% and 18% for predicting no change"}}, "atoms_in_the_cell": {"C": 66, "Si": 34}, "density_g_per_cm3": 2.555, "youngs_modulus_gpa": 225.253, "mean_coordination": 3.58, "mean_bond_length_angstrom": 1.788, "formation_energy_ev_per_atom": 0.523, "pressure_gpa": -1.745, "bulk_modulus_gpa": 137.163, "shear_modulus_gpa": 91.843, "failures": [], "structure_from_the_learned_potential": {"cubic_cell_side_angstrom": 10.434, "positions_angstrom": {"C": [[3.977, 2.46, 1.011], [6.276, 4.06, 1.684], [10.171, 1.178, 4.713], [5.391, 5.669, 7.232], [7.455, 9.193, 7.27], [7.215, 0.488, 3.009], [8.812, 8.881, 3.086], [5.158, 4.605, 0.666], [3.287, 1.248, 0.737], [5.707, 9.969, 4.704], [0.453, 5.404, 10.018], [3.175, 6.406, 9.253], [1.575, 9.443, 0.387], [7.138, 0.714, 0.561], [8.229, 6.436, 1.113], [3.905, 7.784, 5.116], [10.25, 8.602, 2.758], [9.655, 5.928, 7.787], [5.721, 3.579, 2.951], [8.812, 1.487, 4.612], [2.899, 5.435, 1.766], [4.013, 6.396, 4.442], [0.595, 9.919, 2.735], [6.595, 3.685, 4.098], [8.326, 1.458, 3.256], [8.315, 5.94, 8.25], [10.186, 7.971, 1.343], [4.359, 3.354, 0.071], [3.483, 0.46, 10.049], [4.35, 10.037, 7.373], [4.215, 3.08, 9.014], [1.483, 0.554, 7.564], [1.994, 0.896, 4.197], [8.314, 3.651, 10.043], [8.086, 9.052, 1.835], [9.988, 8.462, 9.455], [8.112, 5.09, 5.51], [6.683, 1.231, 8.596], [8.704, 2.399, 2.336], [8.234, 9.163, 4.314], [9.597, 3.462, 2.444], [8.642, 7.99, 0.915], [1.545, 10.134, 1.69], [6.967, 0.27, 9.713], [0.142, 0.086, 7.611], [6.923, 7.982, 6.446], [0.441, 8.589, 0.18], [1.625, 1.987, 7.283], [6.479, 2.485, 5.014], [9.508, 0.965, 7.656], [2.618, 1.502, 3.017], [7.393, 10.249, 1.688], [0.597, 0.444, 3.826], [0.383, 5.841, 8.583], [7.453, 4.783, 4.211], [2.566, 9.816, 9.844], [7.047, 9.931, 4.158], [2.844, 10.19, 4.767], [7.807, 1.933, 5.64], [10.207, 4.524, 2.232], [2.56, 4.886, 6.706], [1.728, 8.132, 7.214], [4.283, 5.461, 1.659], [2.432, 0.834, 1.816], [8.681, 8.299, 9.897], [5.836, 5.356, 9.943]], "Si": [[5.549, 4.26, 8.431], [4.18, 0.536, 5.78], [2.635, 9.576, 8.004], [4.169, 9.077, 3.71], [0.605, 7.397, 4.125], [7.097, 8.872, 9.071], [3.023, 3.221, 7.58], [5.098, 6.568, 2.897], [5.698, 1.278, 3.757], [4.969, 6.658, 8.949], [4.749, 1.05, 8.681], [10.427, 8.683, 7.631], [10.04, 6.021, 1.174], [7.757, 0.63, 7.151], [1.196, 2.143, 5.413], [8.693, 8.472, 5.986], [10.164, 3.622, 9.864], [7.503, 2.646, 0.947], [2.255, 5.649, 0.094], [4.674, 2.81, 5.707], [1.369, 4.495, 5.259], [7.689, 5.482, 9.964], [8.479, 3.481, 6.564], [2.32, 5.858, 3.516], [10.321, 2.628, 7.746], [9.851, 5.839, 5.784], [7.127, 6.181, 6.858], [4.104, 2.637, 2.853], [7.208, 5.628, 2.496], [4.22, 5.173, 5.865], [7.391, 2.986, 8.554], [2.031, 6.342, 7.842], [2.204, 8.501, 5.431], [5.274, 8.697, 6.103]]}}, "structure_relaxed_by_dft": {"cubic_cell_side_angstrom": 10.434, "positions_angstrom": {"C": [[3.998, 2.438, 1.008], [6.268, 4.069, 1.67], [10.171, 1.218, 4.691], [5.376, 5.685, 7.243], [7.484, 9.2, 7.28], [7.206, 0.495, 3.012], [8.807, 8.871, 3.111], [5.15, 4.597, 0.671], [3.316, 1.207, 0.745], [5.703, 9.972, 4.688], [0.463, 5.396, 10.051], [3.175, 6.38, 9.259], [1.598, 9.41, 0.403], [7.177, 0.74, 0.56], [8.229, 6.443, 1.118], [3.903, 7.787, 5.118], [10.248, 8.615, 2.769], [9.633, 5.904, 7.806], [5.752, 3.512, 2.925], [8.809, 1.504, 4.589], [2.909, 5.436, 1.778], [4.025, 6.391, 4.431], [0.623, 9.913, 2.753], [6.618, 3.655, 4.075], [8.311, 1.484, 3.243], [8.301, 5.947, 8.263], [10.177, 7.979, 1.348], [4.333, 3.35, 0.071], [3.504, 0.426, 10.05], [4.338, 10.011, 7.379], [4.212, 3.053, 8.987], [1.471, 0.542, 7.534], [2.006, 0.915, 4.203], [8.313, 3.677, 10.029], [8.092, 9.063, 1.839], [9.992, 8.462, 9.46], [8.097, 5.069, 5.516], [6.666, 1.251, 8.606], [8.736, 2.397, 2.317], [8.226, 9.146, 4.321], [9.631, 3.458, 2.438], [8.651, 8.006, 0.922], [1.61, 10.08, 1.729], [6.985, 0.291, 9.718], [0.121, 0.094, 7.59], [6.917, 8.0, 6.466], [0.453, 8.587, 0.187], [1.612, 2.001, 7.295], [6.485, 2.478, 5.012], [9.489, 0.973, 7.688], [2.62, 1.525, 3.018], [7.431, 10.272, 1.689], [0.597, 0.485, 3.803], [0.373, 5.797, 8.612], [7.449, 4.771, 4.193], [2.588, 9.787, 9.846], [7.042, 9.925, 4.144], [2.832, 10.171, 4.739], [7.798, 1.922, 5.63], [10.214, 4.551, 2.291], [2.548, 4.897, 6.689], [1.705, 8.112, 7.227], [4.296, 5.467, 1.661], [2.478, 0.8, 1.827], [8.684, 8.337, 9.906], [5.828, 5.346, 9.942]], "Si": [[5.542, 4.251, 8.418], [4.137, 0.52, 5.797], [2.616, 9.564, 8.007], [4.143, 9.077, 3.684], [0.628, 7.413, 4.099], [7.097, 8.886, 9.083], [2.989, 3.234, 7.568], [5.087, 6.682, 2.864], [5.693, 1.263, 3.789], [4.962, 6.671, 8.962], [4.747, 1.042, 8.683], [10.406, 8.687, 7.638], [10.048, 6.027, 1.21], [7.741, 0.633, 7.142], [1.187, 2.146, 5.41], [8.695, 8.466, 5.989], [10.162, 3.636, 9.854], [7.519, 2.666, 0.946], [2.275, 5.577, 0.099], [4.685, 2.8, 5.68], [1.342, 4.496, 5.241], [7.679, 5.487, 9.983], [8.508, 3.47, 6.535], [2.337, 5.861, 3.532], [10.306, 2.636, 7.752], [9.839, 5.865, 5.769], [7.114, 6.184, 6.85], [4.102, 2.629, 2.858], [7.17, 5.667, 2.503], [4.223, 5.193, 5.866], [7.404, 2.998, 8.528], [2.021, 6.324, 7.848], [2.197, 8.498, 5.448], [5.255, 8.704, 6.114]]}}, "run_times": ["melt and quenches on learned NEPs in LAMMPS, and an anneal on PET-MAD-S 1.6, 6 runs (100 atoms): 4,202 to 4,921 s each on 4 vCPUs (AMD EPYC).", "r²SCAN+rVV10 relaxation in VASP, 3 runs (100 atoms): 402 to 658 s each on 16 vCPUs (AMD EPYC).", "r²SCAN response to a field in VASP, with no result: 75 s on 16 vCPUs (AMD EPYC).", "r²SCAN+rVV10 elastic constants in VASP, 3 runs (100 atoms): 1,054 to 1,380 s each on 16 vCPUs (AMD EPYC).", "HSE06 levels in VASP, 2 runs (100 atoms): 70 to 158 s each on 16 vCPUs (AMD EPYC).", "r²SCAN optical spectrum in VASP, 2 runs (100 atoms): 528 to 594 s each on 16 vCPUs (AMD EPYC).", "r²SCAN response to a field in VASP (100 atoms): 1,100 s on 16 vCPUs (Intel Xeon).", "r²SCAN+rVV10 force constants in VASP (100 atoms): 430 s on 16 vCPUs (AMD EPYC)."]}